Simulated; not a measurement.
{"formula": "Pd12PtBi3", "space_group": "P4/mmm", "property": "orbital make-up of the electronic states", "method": {"name": "r²SCAN, with Löwdin's projections of the states", "program": "our DFT code", "known_error": "In our tests on 61 crystals, our DFT code and VASP agreed within 0.05 eV on a centre and 1 point on a share nine times in ten, but another choice of orbitals often changes a share by 10 to 60% of itself, and typically moves a centre by 0.1 eV, or by 0.3 for an early metal's d and 0.7 for a metal's p."}, "notes": ["Our DFT code projects the states on free atoms' orbitals, made orthogonal by Löwdin's method, and our own script averages over energy, so counts and shares are approximate.", "A shell's centre is the mean energy of the middle 80% of its filled states, over all its element's atoms, and its marks are the means around their 10% and 90% points. Its count includes its share of the bonds, so a formally empty shell has one too.", "Energies are from the Fermi level, and states are counted down to −12 eV, or −17 for Bi 6s and Bi 6p. A shell may have gaps between its marks, so its centre is a mean and needn't be a level. Weight in a distant band can pull a mark far out, and the centre too.", "Densities of states are of both spins, and are converged to about 5%, except beside narrow peaks and in dips. Those at the Fermi level are averaged over about 0.1 eV, so beside a steep edge they take in its tail.", "The rest of the states lies in shells that aren't named, such as most elements' outer s, or in no orbital, as between the atoms. Most metals' empty p shells aren't projected on, so their neighbours' counts and shares take in part of that weight.", "These states are calculated without spin–orbit coupling, which would split Bi 6p and Pt 5d."], "structure": {"cell": {"a": 4.047, "c": 16.272}, "sites": [["Pd", "1a", 0, 0, 0], ["Pd", "1b", 0, 0, 0.5], ["Pd", "2g", 0, 0, 0.2511], ["Pd", "4i", 0, 0.5, 0.118], ["Pd", "4i", 0, 0.5, 0.3737], ["Pt", "1c", 0.5, 0.5, 0], ["Bi", "1d", 0.5, 0.5, 0.5], ["Bi", "2h", 0.5, 0.5, 0.236]], "relaxed_in": "r²SCAN", "starting_structure": "a calculated one from the Alexandria database"}, "values": {"filled_shells": {"Pd 4d": {"electrons_per_atom": 9.3, "centre_eV": -2.66, "lower_mark_eV": -4.6, "upper_mark_eV": -0.9}, "Pt 5d": {"electrons_per_atom": 9.1, "centre_eV": -2.36, "lower_mark_eV": -4.6, "upper_mark_eV": -0.3}, "Bi 6s": {"electrons_per_atom": 1.7, "centre_eV": -11.36, "lower_mark_eV": -12.6, "upper_mark_eV": -2.8}, "Bi 6p": {"electrons_per_atom": 2.9, "centre_eV": -4.58, "lower_mark_eV": -6.1, "upper_mark_eV": -1.4}}, "states_at_the_fermi_level_per_eV_per_atom": 0.36, "mean_states_per_eV_per_atom_in_ranges_from_the_fermi_level": {"−1.5 to 0 eV": 1.21, "−0.3 to 0 eV": 0.84, "0 to 0.3 eV": 0.35, "0 to 1.5 eV": 0.42}, "shares_at_the_fermi_level_percent": {"Pd 4d": 59, "Pt 5d": 17, "Bi 6p": 13, "Bi 6s": 1, "the rest": 10}, "states_at_the_fermi_level_per_eV_per_atom_of_its_element": {"Pd 4d": 0.28, "Pt 5d": 0.96, "Bi 6s": 0.026, "Bi 6p": 0.24}}, "ground_state": {"method": "r²SCAN", "program": "our DFT code", "energy_above_hull_meV_per_atom": 14, "magnetic_order": "none"}, "notes_on_the_results": {"notes": ["Within 1.5 eV of the Fermi level the density of states, per eV and atom and averaged over about 0.1 eV, is highest (2.09) at the lower end of that range. Within 1.5 eV of the Fermi level it is lowest (0.31) at the upper end of that range.", "The remaining notes are on the crystal's structure and ground state.", "Spin–orbit coupling takes the ground state's density of states at the Fermi level from 0.36 to 0.47 per eV per atom."]}, "run_times": {"this_property": ["Our DFT code, r²SCAN single point with density of states (16 atoms, 243 k-points, 1,024-point k-mesh for the density of states): 22 s on 16 vCPUs (AMD EPYC)."]}}